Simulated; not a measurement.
{"property": "hyperfine couplings of a paramagnetic defect, as ESR and ENDOR would see them", "host": "hafnon, HfSiO₄", "formula": "HfSiO4", "defect": "a vacancy of Hf next to an interstitial H", "symbol": "v_Hf–H_i", "charge": 0, "spin_S": "1/2", "method": "Every coupling is calculated by DFT, and not measured, in the plane-wave PAW program VASP 6.6.1 (a patched build), with the tensors as in Szász, Hornos, Marsman and Gali (Phys. Rev. B 88, 075202). Each is under its method's name: the screened hybrid HSE06; DD-PBE0, an unscreened hybrid with a share of 1/ε∞ = 0.269 of exact exchange (with ε∞ from r²SCAN in our DFT code); the meta-GGA r²SCAN; or the GGA PBEsol. With less exact exchange a trapped carrier tends to spread further. The cell has 180 sites, on r²SCAN's lattice from our DFT code, with the Γ point alone, a cutoff of 400 eV and the PAW files H, Hf_sv, O and Si_GW. The starting structure and the spin came from an earlier search over sites, shapes and spins, in r²SCAN and HSE06 in our DFT code. HSE06 relaxed it at that spin, aiming at forces under 0.05 eV/Å. Each method was then made self-consistent at that one structure and spin, from HSE06's orbitals. The contact term includes VASP's perturbative term for the core's polarisation at O, which VASP finds with a GGA's potential in every method. It leaves out the frozen core's polarisation at Hf and Si. No quadrupole coupling is given for Hf, as the field gradient there depends too much on the PAW file or on spin–orbit coupling. The calculation is scalar-relativistic, with no spin–orbit coupling, and so has no g shift and no orbital term. It has no vibrations either. Nuclear spins, moments and abundances are from EasySpin's table, after Stone (IAEA INDC(NDS)-0658 and 0650).", "lab_check": "For nuclei other than transition-metal guests' own, the method passed its check against 73 measured couplings of 45 centres: HSE06's median error in a coupling's size was 7%, with 65 within 30%. DD-PBE0's was 7%, r²SCAN's 10% and PBEsol's 19%. HSE06's median error in 16 measured quadrupole couplings' sizes was 8%, and 58 of 71 centres had the point group of their source's model. Signs weren't checked, and many of the measured values were read from abstracts or from others' tables. Another 8 measured centres have no finished calculation.", "known_error": "In tests in HSE06 on a few centres, the largest coupling of the atom with the most spin changed by up to 7% in a cell twice as large (5 centres, in SiC, AlN, Si₃N₄ and HfO₂), by up to 3% with a higher cutoff and finer grids (9 centres), and by under 1% when relaxed further (10). In the first two of those tests, weaker couplings changed by up to 11% and 6%. All of those were at the Γ point. For five more centres in smaller cells of InGaZnO₄, In₂O₃ and ZnO, three of them at a mean-value point, the higher cutoff and finer grids changed none by over 4%. In narrower gaps the spin reaches further, and the errors are larger: for Se⁺ in Si, in PBEsol, 512 sites on a mesh changed the nearest Si's coupling by about 20%, and a weaker one by over a factor of two. Each PAW file was tested on a few small radicals or free ions, against all-electron X2C in PySCF in the same functional, with the coupling's operator by our own code. Each isotope below has VASP's error in a for the worst test with s-like spin, and for the worst with pure p or d spin, whose a comes from polarisation alone, where there was such a test. Those errors are percentages of the all-electron HSE06 value, and a positive one lies on the side away from zero. With p or d spin, much of r²SCAN's and PBEsol's difference from HSE06 in a is this error in the core's treatment, so b and the atoms' spins compare the functionals more fairly. The field gradients weren't tested in that way. Quadrupole couplings of B, Zn, Ga, Ge and In may be somewhat off. Searching 61 defects again, with three times the random moves, found a lower state at 7 of their 183 stable charges (4%).", "definitions": "Couplings are for H = S·A·I, with the state's whole spin S, and include the sign of the isotope's magnetic moment. The isotropic part a is the contact term. The axial part b is half of the dipolar principal value of largest size, so an axial tensor has a + 2b along its axis and a − b across it. At g = 2, 28.0 MHz splits a line by 1 mT. Vzz is the electric field gradient's principal value of largest size, and η is |Vxx − Vyy|/|Vzz|. In the methods other than HSE06, b and Vzz are from the principal values whose axes lie nearest to HSE06's. An atom's spin is the net spin, in electrons, of all the space that is nearer to it than to any other atom, so a vacancy's is shared among its neighbours. The parts by angular momentum are those within its PAW sphere, which misses much of a diffuse orbital and can take in some of a neighbour's. Places are in Å from the defect's middle. They and the axes are in the Cartesian frame of the primitive cell below. A small v is a vacancy.", "notes": ["In the search this charge was never the lowest, at any Fermi level in the gap, so it would be seen only out of equilibrium, as after light or irradiation."], "structure_in_HSE06": {"in_words": "One H lies between the sites, with 1 O at 0.97 Å. An 8-fold site of Hf is empty, 1.34 Å from the H. Of the host's other atoms, these have drawn together: O–O from 2.83 to 1.46 Å.", "atoms_as_element_x_y_z_spin": ["H 0.08 -0.60 -0.29 0.00", "O -0.07 -1.54 -0.13 0.00", "O 1.45 0.98 1.30 0.00", "O -2.10 0.65 0.80 0.89", "O 1.22 0.53 -1.69 0.00", "O -0.12 2.79 -0.03 0.01", "O 0.52 1.64 2.21 0.00", "Si -0.08 -2.75 -1.25 0.00", "O -1.41 0.54 -1.79 0.00", "O -0.16 -0.85 2.42 0.01", "Si -0.07 0.59 -2.66 0.00"]}, "spin_on_all_atoms_by_element": {"HSE06": {"H": 0.0, "Hf": -0.01, "O": 1.01, "Si": -0.01}, "DD-PBE0": {"H": 0.0, "Hf": -0.01, "O": 1.01, "Si": -0.01}, "r²SCAN": {"H": 0.0, "Hf": -0.01, "O": 1.02, "Si": -0.01}, "PBEsol": {"H": 0.0, "Hf": -0.01, "O": 1.02, "Si": -0.01}}, "isotopes": {"¹H": {"I": "1/2", "γ/2π_MHz/T": 42.577, "natural_abundance_percent": 99.9885, "tests_on_radicals": {"with s-like spin": {"all_electron_a_in_HSE06_MHz": 1440, "VASP's_error_percent": {"HSE06": 0, "r²SCAN": 1, "PBEsol": 0}}}}, "¹⁷O": {"I": "5/2", "γ/2π_MHz/T": -5.774, "Q_barn": -0.0256, "natural_abundance_percent": 0.038, "tests_on_radicals": {"with s-like spin": {"all_electron_a_in_HSE06_MHz": -275, "VASP's_error_percent": {"HSE06": 3, "r²SCAN": 15, "PBEsol": 6}}, "with pure p spin": {"all_electron_a_in_HSE06_MHz": -58.8, "VASP's_error_percent": {"HSE06": 5, "r²SCAN": 69, "PBEsol": 19}}, "VASP's_error_in_b_in_HSE06_percent": 2}}, "²⁹Si": {"I": "1/2", "γ/2π_MHz/T": -8.465, "natural_abundance_percent": 4.6832, "tests_on_radicals": {"with s-like spin": {"all_electron_a_in_HSE06_MHz": -416, "VASP's_error_percent": {"HSE06": 1, "r²SCAN": -5, "PBEsol": 2}}, "with pure p spin": {"all_electron_a_in_HSE06_MHz": -145, "VASP's_error_percent": {"HSE06": 3, "r²SCAN": -15, "PBEsol": 8}}, "VASP's_error_in_b_in_HSE06_percent": -1}}, "¹⁷⁷Hf": {"I": "7/2", "γ/2π_MHz/T": 1.728, "Q_barn": 3.37, "natural_abundance_percent": 18.6, "tests_on_radicals": {"with pure d spin": "none", "with s-like spin": {"all_electron_a_in_HSE06_MHz": 511, "VASP's_error_percent": {"HSE06": 10, "r²SCAN": 10, "PBEsol": 12}}, "VASP's_error_in_b_in_HSE06_percent": -7}}}, "about_the_shells": "No symmetry was imposed on the runs. The approximate point group has those of the crystal's operations that keep the nearby atoms within 0.07 Å (0.2 Å in a flexible network, if its bonds match), and the main spins and their couplings within 15%, in HSE06 or on a mesh if one was run. Spins and tensors are averaged over it, since the supercell and its k-point often have less symmetry than the defect. Where they split like nuclei by more than that, the group found is too low. A shell is the nuclei of one element that lie about as far from the defect's middle and whose principal values match within about 5% of the largest, by symmetry or by chance. Its values are their mean, and its place, neighbours and axis are those of one of them. Only the defect's own atoms, those with the most spin and the most strongly coupled are given, and none that lies nearly as close to the defect's image in the next cell. The values are for one frozen structure, whose spin can be gathered on fewer atoms than ESR finds. A real centre that hops or tunnels between like distortions shows their average, and one on another of the host's sites may differ.", "approximate_point_group": "C1", "shells": [{"nucleus": "¹H", "count": 1, "role": "the defect's own", "place_Å": "0.08 -0.60 -0.29", "from_the_nearest_atom_with_the_most_spin_Å": 2.74, "neighbours": "1 O at 0.97 Å", "spin_on_each_atom": {"HSE06": 0.0, "DD-PBE0": 0.0, "r²SCAN": 0.0, "PBEsol": 0.0}, "isotropic_a_MHz": {"HSE06": 0.01, "DD-PBE0": 0.01, "r²SCAN": 0.04, "PBEsol": 0.0}, "axial_b_MHz": {"HSE06": 3.25, "DD-PBE0": 3.28, "r²SCAN": 2.95, "PBEsol": 2.24}, "principal_values_in_HSE06_MHz": [6.52, -3.46, -3.02], "axis_of_b_in_HSE06": "0.82 -0.40 -0.42"}, {"nucleus": "¹⁷O", "count": 1, "role": "the one with the most spin in HSE06", "place_Å": "-2.10 0.65 0.80", "neighbours": "1 Si at 1.70 Å and 1 Hf at 2.40 Å", "spin_on_each_atom": {"HSE06": 0.89, "DD-PBE0": 0.899, "r²SCAN": 0.811, "PBEsol": 0.624}, "spin_in_its_sphere_in_HSE06": {"s": 0.012, "p": 0.701}, "isotropic_a_MHz": {"HSE06": -40.5, "DD-PBE0": -41.9, "r²SCAN": -88.8, "PBEsol": -17.3}, "core's_part_of_a_in_HSE06_MHz": 110, "axial_b_MHz": {"HSE06": -131, "DD-PBE0": -132, "r²SCAN": -121, "PBEsol": -90.7}, "principal_values_in_HSE06_MHz": [-303, 92.2, 89.0], "axis_of_b_in_HSE06": "-0.10 0.99 -0.07", "quadrupole_coupling_eQVzz/h_MHz": {"HSE06": -14.8, "DD-PBE0": -15.0, "r²SCAN": -13.3, "PBEsol": -9.23}, "η_in_HSE06": 0.31}, {"nucleus": "²⁹Si", "count": 1, "place_Å": "-3.45 0.60 1.83", "from_the_nearest_atom_with_the_most_spin_Å": 1.7, "neighbours": "4 O at 1.60 to 1.70 Å", "spin_on_each_atom": {"HSE06": -0.005, "DD-PBE0": -0.005, "r²SCAN": -0.01, "PBEsol": -0.006}, "spin_in_its_sphere_in_HSE06": {"s": -0.004, "p": -0.009, "d": 0.002}, "isotropic_a_MHz": {"HSE06": 32.5, "DD-PBE0": 32.6, "r²SCAN": 33.8, "PBEsol": 28.0}, "axial_b_MHz": {"HSE06": -1.0, "DD-PBE0": -0.99, "r²SCAN": -0.87, "PBEsol": -0.66}, "principal_values_in_HSE06_MHz": [34.0, 33.1, 30.5], "axis_of_b_in_HSE06": "-0.60 -0.02 0.80"}, {"nucleus": "¹⁷O", "count": 1, "place_Å": "-3.34 2.64 -0.76", "from_the_nearest_atom_with_the_most_spin_Å": 2.82, "neighbours": "1 Si at 1.63 Å and 2 Hf at 2.11 to 2.29 Å", "spin_on_each_atom": {"HSE06": 0.021, "DD-PBE0": 0.02, "r²SCAN": 0.029, "PBEsol": 0.033}, "spin_in_its_sphere_in_HSE06": {"s": 0.001, "p": 0.02}, "isotropic_a_MHz": {"HSE06": -4.25, "DD-PBE0": -4.37, "r²SCAN": -5.27, "PBEsol": -2.73}, "core's_part_of_a_in_HSE06_MHz": 3.21, "axial_b_MHz": {"HSE06": -4.2, "DD-PBE0": -4.03, "r²SCAN": -5.29, "PBEsol": -5.47}, "principal_values_in_HSE06_MHz": [-12.7, -0.11, -0.01], "axis_of_b_in_HSE06": "-0.59 0.60 -0.54", "quadrupole_coupling_eQVzz/h_MHz": {"HSE06": 3.05, "DD-PBE0": 3.05, "r²SCAN": 2.79, "PBEsol": 2.58}, "η_in_HSE06": 0.87}, {"nucleus": "¹⁷O", "count": 1, "place_Å": "-3.35 -0.63 2.87", "from_the_nearest_atom_with_the_most_spin_Å": 2.73, "neighbours": "1 Si at 1.61 Å and 2 Hf at 2.13 to 2.27 Å", "spin_on_each_atom": {"HSE06": 0.025, "DD-PBE0": 0.024, "r²SCAN": 0.036, "PBEsol": 0.04}, "spin_in_its_sphere_in_HSE06": {"p": 0.023}, "isotropic_a_MHz": {"HSE06": -1.75, "DD-PBE0": -1.86, "r²SCAN": -3.37, "PBEsol": -0.58}, "core's_part_of_a_in_HSE06_MHz": 3.89, "axial_b_MHz": {"HSE06": -4.98, "DD-PBE0": -4.73, "r²SCAN": -6.71, "PBEsol": -6.74}, "principal_values_in_HSE06_MHz": [-11.7, 3.32, 3.13], "axis_of_b_in_HSE06": "0.73 0.07 -0.68", "quadrupole_coupling_eQVzz/h_MHz": {"HSE06": -2.77, "DD-PBE0": -2.79, "r²SCAN": -2.44, "PBEsol": -2.15}, "η_in_HSE06": 0.93}, {"nucleus": "¹⁷⁷Hf", "count": 1, "place_Å": "-3.32 0.59 -1.26", "from_the_nearest_atom_with_the_most_spin_Å": 2.4, "neighbours": "8 O at 1.99 to 2.40 Å", "spin_on_each_atom": {"HSE06": -0.008, "DD-PBE0": -0.007, "r²SCAN": -0.008, "PBEsol": -0.007}, "spin_in_its_sphere_in_HSE06": {"p": -0.001, "d": -0.007}, "isotropic_a_MHz": {"HSE06": -10.4, "DD-PBE0": -10.4, "r²SCAN": -10.4, "PBEsol": -9.39}, "axial_b_MHz": {"HSE06": -0.44, "DD-PBE0": -0.45, "r²SCAN": -0.49, "PBEsol": -0.4}, "principal_values_in_HSE06_MHz": [-11.2, -10.1, -9.74], "axis_of_b_in_HSE06": "0.57 0.16 0.81"}, {"nucleus": "¹⁷⁷Hf", "count": 1, "place_Å": "-3.35 0.61 4.78", "from_the_nearest_atom_with_the_most_spin_Å": 4.17, "neighbours": "8 O at 2.11 to 2.27 Å", "spin_on_each_atom": {"HSE06": 0.0, "DD-PBE0": 0.0, "r²SCAN": 0.0, "PBEsol": 0.0}, "isotropic_a_MHz": {"HSE06": -1.36, "DD-PBE0": -1.34, "r²SCAN": -1.48, "PBEsol": -1.56}, "axial_b_MHz": {"HSE06": 0.14, "DD-PBE0": 0.14, "r²SCAN": 0.16, "PBEsol": 0.18}, "principal_values_in_HSE06_MHz": [-1.56, -1.45, -1.08], "axis_of_b_in_HSE06": "-0.02 1.00 0.01"}, {"nucleus": "¹⁷⁷Hf", "count": 1, "place_Å": "-6.67 0.61 0.29", "from_the_nearest_atom_with_the_most_spin_Å": 4.59, "neighbours": "8 O at 2.11 to 2.26 Å", "spin_on_each_atom": {"HSE06": -0.001, "DD-PBE0": -0.001, "r²SCAN": -0.001, "PBEsol": -0.001}, "spin_in_its_sphere_in_HSE06": {"d": -0.001}, "isotropic_a_MHz": {"HSE06": -1.38, "DD-PBE0": -1.41, "r²SCAN": -1.53, "PBEsol": -1.76}, "axial_b_MHz": {"HSE06": -0.06, "DD-PBE0": -0.06, "r²SCAN": -0.06, "PBEsol": -0.08}, "principal_values_in_HSE06_MHz": [-1.49, -1.35, -1.3], "axis_of_b_in_HSE06": "0.96 0.20 0.18"}], "agreement_between_methods": {"about": "Each is against HSE06. The overlap is 1 − Σ|s − s′|/Σ(|s| + |s′|) over all atoms, and is 1 where their spins are the same. The counts and the mean are over the shells above that have a principal value of 5 MHz or more in HSE06, and the mean is of the changes' sizes, in the principal value whose axis lies nearest to that of HSE06's largest. DD-PBE0 has nearly HSE06's share of exact exchange in this host, so their agreement is little test.", "DD-PBE0": {"overlap_of_the_atoms'_spins": 0.99, "shells_with_the_same_sign_of_a": "6 of 6", "same_strongest_shell": true, "mean_change_in_the_largest_principal_value_percent": 1}, "r²SCAN": {"overlap_of_the_atoms'_spins": 0.92, "shells_with_the_same_sign_of_a": "6 of 6", "same_strongest_shell": true, "mean_change_in_the_largest_principal_value_percent": 15}, "PBEsol": {"overlap_of_the_atoms'_spins": 0.73, "shells_with_the_same_sign_of_a": "5 of 6", "same_strongest_shell": true, "mean_change_in_the_largest_principal_value_percent": 20}}, "host_crystal": {"space_group": "I4_1/amd", "primitive_cell_Å": ["3.2906 3.2906 2.9854", "-3.2906 -3.2906 2.9854", "3.2906 -3.2906 -2.9854"], "supercell_matrix": [[3, 1, 1], [-1, 0, 2], [-2, -3, -2]], "nearest_image_Å": 13.7}, "run_times": ["a rough start in PBEsol or PBEsol+U, an HSE06 relaxation, and the couplings in HSE06 and then in the three other methods, in VASP (180 atoms): 13,791 s on 16 vCPUs (AMD EPYC)."]}